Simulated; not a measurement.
{"formula": "LaRu2RhB2", "space_group": "Cmmm", "property": "Mössbauer parameters", "of": {"nucleus": "99Ru"}, "method": {"name": "r²SCAN", "program": "dft", "known_error": "In our tests its isomer shifts missed 11 measured ones by 0.06 mm/s on average, of a range of 1.9."}, "notes": ["The parameters are for atoms at rest. Velocities are for the γ ray of 89.4 keV. The coupling is eQVzz, for the excited level's tabulated quadrupole moment Q of +231 mb (Stone, IAEA, INDC(NDS)-0833, 2021).", "The isomer shift is against Ru metal, from the density at the nucleus by a straight line that is fitted to the measured shifts of 11 sites. Four of those are complex ions, which we calculated in salts of our own choice. We haven't compared this nucleus's calculated couplings with measured ones."], "structure": {"cell": {"a": 5.639, "b": 9.587, "c": 3.008}, "sites": [["La", "2a", 0, 0, 0], ["Ru", "4f", 0.25, 0.25, 0.5], ["Rh", "2c", 0.5, 0, 0.5], ["B", "4i", 0, 0.3269, 0]], "relaxed_in": "r²SCAN", "starting_structure": "a guess, made by putting other elements into another crystal's structure, and relaxing or resizing it with learned potentials"}, "values": {"sites": {"Ru": {"isomer_shift_mm_per_s": -0.22, "quadrupole_coupling_mm_per_s": 0.53, "Vzz_1e21_V_per_m2": 6.84, "asymmetry": 0.45, "Vzz_axis": "at 87° to its shortest bond (to B)"}}}, "ground_state": {"method": "r²SCAN", "program": "dft", "energy_above_hull_meV_per_atom": 28, "magnetic_order": "none"}, "notes_on_the_results": {"notes": ["By Löwdin's projections, Ru's d orbitals hold 7.26 electrons, and dxy + dx²−y² − (dxz + dyz)/2 − dz² is −0.40, with z along the axis of Vzz. These counts move charge from anions to cations, so they compare only between sites with like neighbours, and to about 0.03 electron. A positive imbalance makes Vzz more positive, but uneven p orbitals, which aren't counted, often outweigh it."]}, "run_times": {"this_property": ["r²SCAN single point with electric field gradients (6 atoms, 4,560 k-points): 15 s on 16 vCPUs (AMD EPYC).", "r²SCAN single point with electric field gradients (6 atoms, 2,304 k-points): 15 s on 4 vCPUs (AMD EPYC).", "r²SCAN single point (6 atoms, 1,092 k-points): 22 s on 4 vCPUs (AMD EPYC).", "Together these used 6.5 vCPU-minutes."]}}